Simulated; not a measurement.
{"formula": "Dy4Ni2InGe4", "space_group": "C2/m", "property": "electric field gradients and quadrupole couplings", "method": {"name": "r²SCAN", "program": "our DFT code", "known_error": "In our tests on 74 crystals, 83 quadrupole couplings of various elements lay typically 10% from the measured ones, and within 25% four times in five, though small ones can be far off."}, "notes": ["The gradients are for atoms at rest. Vzz is the tensor's principal value of largest size. A coupling is the size of eQVzz/h, for the isotope's tabulated quadrupole moment Q (Stone, IAEA, INDC(NDS)-0833, 2021). A site's number counts its element's sites in the structure's order.", "Spin–orbit coupling is left out, which can move the gradients at and beside In. In our tests it moved some heavy elements' by next to nothing, and Bi's in Bi₂Se₃ by over half.", "The gradient at Ni is less sure than the known error says. In our repeats of gradients over 0.3 × 10²¹ V/m² that passed our other checks, our DFT code's and VASP's sizes differed by over a quarter at 17 of 48 sites of Ni and 12 of 44 of Ir, against 4% of all others.", "In our tests on five metals of lanthanides with 4f in the core, each relaxed in both codes, our DFT code's and VASP's gradients at atoms other than the lanthanide and Pt differed by up to a quarter, and small ones and their asymmetries by more.", "Any hyperfine field from the 4f moments of Dy is left out.", "The remaining notes are on the crystal's structure and ground state.", "Dy is calculated as trivalent, with its 4f electrons held in the core, so their moment and levels are left out. Its PAW file is pslibrary's, regenerated with an added f projector that was set by agreement with VASP."], "caution": "Some of these results are doubtful; see the notes after them.", "values": {"sites": {"Dy1": {"Vzz_1e21_V_per_m2": null}, "Dy2": {"Vzz_1e21_V_per_m2": null}, "Ni": {"Vzz_1e21_V_per_m2": -2.65, "asymmetry": 0.53, "isotope": "61Ni", "quadrupole_coupling_size_MHz": 10.4, "highest_NQR_line_MHz": 5.43}, "In": {"Vzz_1e21_V_per_m2": -8.23, "asymmetry": 0.52, "Vzz_axis": "along b", "isotope": "115In", "quadrupole_coupling_size_MHz": 154, "highest_NQR_line_MHz": 25.0}, "Ge1": {"Vzz_1e21_V_per_m2": -8.59, "asymmetry": 0.7, "isotope": "73Ge", "quadrupole_coupling_size_MHz": 40.7, "highest_NQR_line_MHz": 6.5}, "Ge2": {"Vzz_1e21_V_per_m2": 9.48, "asymmetry": 0.19, "isotope": "73Ge", "quadrupole_coupling_size_MHz": 44.9, "highest_NQR_line_MHz": 7.47}}}, "structure": {"cell": {"a": 15.429, "b": 4.217, "c": 7.008, "beta": 108.72}, "sites": [["Dy", "4i", 0.3445, 0, 0.0616], ["Dy", "4i", 0.4069, 0, 0.6077], ["Ni", "4i", 0.2155, 0, 0.6495], ["In", "2a", 0, 0, 0], ["Ge", "4i", 0.0645, 0, 0.6624], ["Ge", "4i", 0.2057, 0, 0.2773]], "relaxed_in": "r²SCAN", "starting_structure": "a measured one from the Crystallography Open Database"}, "ground_state": {"method": "r²SCAN", "program": "our DFT code", "energy_above_hull_meV_per_atom": 0, "magnetic_order_without_4f_moments": "none"}, "notes_on_the_results": {"notes": ["In 10²¹ V/m², Vzz comes out as −12.2 (asymmetry 0.62) at Dy1 and +7.6 (asymmetry 0.45) at Dy2. That isn't given as a value, since the 4f electrons are frozen as a round shell, which leaves out their own gradient.", "By Löwdin's projections, In's p orbital along the axis of Vzz holds 0.88 electrons, and the two across it 0.66 each on average. These counts move charge from anions to cations, so they compare only between sites with like neighbours, and to about 0.03 electron. In our tests such counts followed large changes of a gradient, but not always those of about 10%.", "At Ni, Ge1 and Ge2, a coarser mesh of k-points may change the gradient by up to a quarter, or by 0.04 × 10²¹ V/m² where it is small."]}, "run_times": {"this_property": ["Our DFT code, r²SCAN single point with electric field gradients, 2 runs (11 atoms): 16 s (432 k-points) and 36 s (972 k-points) on 16 vCPUs (AMD EPYC).", "Our DFT code, r²SCAN single point (11 atoms, 432 k-points): 29 s on 16 vCPUs (AMD EPYC).", "Together these used 22 vCPU-minutes."]}}